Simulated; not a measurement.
{"material": "amorphous SiO₂/largely crystalline HfO₂ with an oxide layer of 50% Al and 50% Ra", "family": "dipole layers between amorphous silica and largely crystalline hafnia", "design": {"dopant": "Ra", "codopant": "Al", "share": 50}, "added_cations_1e14_per_cm2": {"Al": 3.63, "Ra": 3.63}, "method": "Learned potentials made this structure. NEP89 quenched the two films, and PET-MAD relaxed them, and then, with every mass set to 25 u, melted the middle of the stack at 5000 K, held it at 3200 K for 4.5 ps, cooled it to 1400 K in 9 ps and then to 100 K, and relaxed it. r²SCAN at 500 eV (PAW, Γ point, dipole correction) then relaxed it for up to 12 steps, towards 0.12 eV/Å. Atoms tagged 0 stayed where the potentials put them, and those tagged 2 moved as one body. The undoped stacks' and crystalline oxides' values were calculated beforehand in the DFT code, with the same PAW files. A threshold shift is the vacuum step of a blank, which is the same stack with a layer of HfO₂, less this stack's.", "check_against_measurements": "This method missed its check: for six elements, differences between mean shifts were 0.32 V off, where 0.25 was allowed and predicting no change gives 0.44. That supports a large change's direction, and not its size. The other quantities are unchecked. Measured with Al alone, in other stacks: +40 mV for each 10¹⁴/cm² (Suarez-Segovia et al., IEEE Electron Device Letters), and +0.12 V for 0.56 nm of its oxide (Zheng et al., IEEE Transactions on Electron Devices, 2022). No measured shift was compared for Ra.", "limits": "There is no silicon channel, gate metal or fixed charge, and the layer was put at the interface by hand. The potentials have no explicit long-range electrostatics. PET-MAD's energies favour large dipoles more than r²SCAN's do, so it probably exaggerates differences between layers. The slab's free faces can set its gap. The melt's height is fixed by an assumed volume for each oxide, which the added thickness mostly repeats.", "note": "This is one small glass. Its step scatters from glass to glass by 0.6 to 1.2 V, depending on the layer, so only the mean of many is a prediction. A state's shares are as the DFT code divides it among the atoms, and another division would give other shares.", "zero_of_the_shifts": "The blank only adds HfO₂ to HfO₂, which should shift nothing, yet its vacuum step lies 0.26 ± 0.05 V from that of the stack with no layer, for an unknown cause. So the zero of these shifts is unsure by about that much, and those from the blank were mostly more negative than the measured ones.", "threshold_shift_of_all_cells_V": {"mean": -0.494, "standard_error": 0.077, "cells": 127, "mean_from_the_stack_with_no_layer": -0.227}, "r2SCAN": {"vacuum_step_hafnia_less_silica_eV": -0.197, "slab_gap_eV": 3.099, "highest_filled_state_shares": {"Si": 0.0, "O": 0.95, "Hf": 0.05, "Al": 0.0, "Ra": 0.0}, "lowest_empty_state_shares": {"Si": 0.47, "O": 0.52, "Hf": 0.0, "Al": 0.0, "Ra": 0.01}, "threshold_shift_V": -1.347, "largest_force_left_eV_per_angstrom": 0.114, "dopants": {"Al": {"effective_coordination_number": 3.98, "oxygen_bond_angstrom": 1.77, "share_of_its_oxygens_on_Si": 0.29, "share_of_its_oxygens_on_Hf": 0.79}, "Ra": {"effective_coordination_number": 6.1, "oxygen_bond_angstrom": 2.816, "share_of_its_oxygens_on_Si": 0.24, "share_of_its_oxygens_on_Hf": 0.76}}, "Si_O_Si_bridges": 45, "oxygens_on_one_Si": 6, "O_O_bonds": 0}, "structure_from_the_learned_potentials": {"cell_angstrom": [10.5, 10.5, 29.0], "elements": "Si O Si Si Si O O O O Si O O Si O O O O O Si O O Si O O Si Si O Si O Si O O O O Si O O Si O Si O O O Si Si O Si Si Si O Si O O O Si O O O O O O O O Si O O O O O Si O O Hf O Hf O O O O O O Hf O O O Hf Hf O Hf O O Hf Hf Hf O O Hf O Hf O O Hf Hf Hf O Hf O O O Hf O O Hf Hf Hf O O O O O O Hf O O Hf O O O O O O O O O O Hf O O Hf Hf O O O O O O O Al O Ra Ra O O O Al O Al Ra O Al O Ra", "tags": "000010011100010000011100110110011101101110000110110000111001101111001000221212122212212122222111211121122122221122122121122111222221111112111111111111111111111111", "positions_angstrom": [[8.664, 9.329, 6.159], [10.185, 8.838, 6.098], [7.684, 6.596, 6.012], [7.259, 2.282, 8.438], [7.463, 0.985, 11.54], [2.057, 10.131, 6.08], [5.978, 1.662, 7.644], [2.985, 6.183, 11.479], [5.171, 7.802, 11.733], [2.837, 2.456, 9.021], [9.453, 3.037, 5.165], [3.985, 9.291, 7.555], [4.941, 5.082, 6.185], [0.065, 10.131, 9.951], [10.035, 4.465, 7.414], [1.264, 8.725, 8.144], [8.048, 9.364, 7.679], [1.68, 3.224, 8.211], [7.469, 8.053, 8.478], [4.84, 9.678, 9.947], [6.661, 4.274, 14.534], [2.411, 10.001, 12.738], [6.226, 5.941, 5.669], [8.746, 0.332, 5.549], [5.337, 4.402, 9.092], [4.622, 6.225, 11.545], [8.416, 2.32, 7.323], [10.417, 0.696, 11.174], [4.272, 3.194, 9.209], [5.539, 1.998, 6.098], [4.389, 0.881, 5.828], [1.618, 6.301, 14.823], [0.745, 7.468, 10.277], [7.45, 1.477, 9.939], [3.386, 0.126, 6.869], [2.258, 2.637, 10.574], [0.569, 4.691, 9.915], [2.026, 5.938, 6.033], [8.98, 0.389, 11.901], [5.126, 9.453, 11.512], [6.832, 3.785, 8.92], [6.88, 1.986, 5.176], [7.811, 8.13, 5.411], [4.512, 8.522, 8.856], [0.859, 4.606, 8.328], [10.298, 2.272, 10.827], [0.888, 3.5, 11.018], [1.22, 8.806, 6.522], [5.67, 5.546, 14.306], [5.333, 5.503, 10.289], [9.922, 4.499, 5.785], [8.8, 5.603, 5.39], [1.813, 5.718, 7.634], [5.887, 7.891, 8.338], [2.298, 7.475, 10.765], [0.738, 4.243, 12.434], [6.617, 10.043, 11.756], [4.932, 5.23, 7.789], [3.539, 5.602, 5.567], [2.271, 8.625, 11.888], [1.608, 3.464, 14.824], [0.9, 5.006, 5.269], [3.352, 7.626, 9.514], [0.023, 8.618, 9.354], [8.848, 8.121, 9.569], [5.09, 5.379, 12.8], [4.967, 3.49, 5.874], [1.839, 7.519, 5.78], [4.34, 5.393, 15.285], [8.409, 1.913, 5.752], [7.998, 6.759, 7.626], [3.024, 1.074, 8.113], [6.373, 5.14, 22.309], [7.485, 3.39, 22.018], [5.061, 0.032, 19.715], [10.206, 10.387, 21.821], [0.827, 1.454, 20.171], [7.816, 1.641, 23.832], [2.656, 5.044, 17.074], [5.007, 1.637, 23.784], [10.205, 3.383, 21.817], [3.709, 10.387, 23.408], [2.856, 1.763, 16.763], [2.237, 10.386, 22.016], [7.487, 10.392, 22.019], [2.097, 8.548, 18.352], [1.122, 1.637, 22.298], [6.257, 5.114, 20.205], [1.123, 8.637, 22.3], [2.565, 8.638, 23.83], [2.564, 1.64, 23.824], [8.961, 3.387, 23.406], [1.123, 5.136, 22.299], [9.976, 3.281, 19.49], [8.838, 1.586, 19.689], [0.883, 10.372, 18.062], [6.374, 8.641, 22.307], [9.106, 5.146, 19.33], [10.122, 6.816, 19.691], [6.153, 3.042, 17.97], [4.957, 10.39, 21.825], [5.049, 6.721, 19.677], [3.288, 3.393, 15.756], [8.96, 10.389, 23.408], [7.818, 5.138, 23.835], [2.202, 1.416, 18.636], [10.259, 1.638, 23.777], [5.008, 5.138, 23.783], [2.236, 6.887, 22.017], [6.371, 1.64, 22.308], [2.273, 10.082, 14.308], [3.871, 4.82, 19.405], [3.71, 6.886, 23.409], [3.707, 3.387, 23.408], [9.944, 10.356, 19.604], [10.204, 6.886, 21.817], [5.007, 8.637, 23.78], [3.427, 10.104, 18.588], [2.564, 5.137, 23.829], [2.936, 8.007, 16.56], [6.264, 1.581, 20.207], [8.963, 6.887, 23.408], [7.817, 8.643, 23.834], [1.323, 3.309, 18.547], [5.241, 3.377, 19.711], [3.809, 1.856, 19.693], [4.956, 6.888, 21.824], [10.259, 5.135, 23.774], [4.956, 3.387, 21.825], [2.236, 3.389, 22.012], [10.259, 8.632, 23.776], [9.139, 2.954, 17.628], [0.864, 8.653, 20.117], [5.974, 8.675, 20.118], [6.199, 10.356, 18.007], [10.346, 7.208, 15.836], [1.097, 5.363, 20.093], [7.485, 6.891, 22.024], [7.625, 1.608, 17.767], [7.47, 8.65, 18.186], [3.238, 7.352, 19.339], [8.747, 10.32, 17.81], [7.383, 1.675, 15.717], [10.005, 8.66, 14.645], [8.805, 8.468, 19.67], [0.583, 7.15, 17.856], [4.049, 10.272, 12.422], [6.477, 2.504, 14.392], [1.188, 0.461, 12.169], [7.632, 5.098, 16.943], [10.473, 0.708, 15.338], [6.976, 1.939, 12.738], [6.09, 7.143, 18.02], [8.607, 7.579, 16.882], [2.231, 4.849, 18.798], [6.441, 6.92, 14.517], [2.967, 6.377, 15.949], [4.496, 10.168, 15.654], [4.734, 2.387, 14.786], [0.783, 4.854, 14.1], [9.73, 5.624, 14.73], [8.375, 7.533, 12.915]]}, "structure_after_r2SCAN": {"cell_angstrom": [10.5, 10.5, 29.0], "elements": "Si O Si Si Si O O O O Si O O Si O O O O O Si O O Si O O Si Si O Si O Si O O O O Si O O Si O Si O O O Si Si O Si Si Si O Si O O O Si O O O O O O O O Si O O O O O Si O O Hf O Hf O O O O O O Hf O O O Hf Hf O Hf O O Hf Hf Hf O O Hf O Hf O O Hf Hf Hf O Hf O O O Hf O O Hf Hf Hf O O O O O O Hf O O Hf O O O O O O O O O O Hf O O Hf Hf O O O O O O O Al O Ra Ra O O O Al O Al Ra O Al O Ra", "tags": "000010011100010000011100110110011101101110000110110000111001101111001000221212122212212122222111211121122122221122122121122111222221111112111111111111111111111111", "positions_angstrom": [[8.664, 9.329, 6.159], [10.185, 8.838, 6.098], [7.684, 6.596, 6.012], [7.259, 2.282, 8.438], [7.584, 0.828, 11.424], [2.057, 10.131, 6.08], [5.978, 1.662, 7.644], [3.042, 6.122, 11.431], [5.219, 7.732, 11.704], [2.858, 2.453, 8.997], [9.453, 3.037, 5.165], [3.985, 9.291, 7.555], [4.941, 5.082, 6.185], [0.189, 10.069, 9.953], [10.035, 4.465, 7.414], [1.264, 8.725, 8.144], [8.048, 9.364, 7.679], [1.68, 3.224, 8.211], [7.469, 8.053, 8.478], [4.822, 9.659, 9.946], [6.975, 3.998, 14.272], [2.544, 9.9, 12.729], [6.226, 5.941, 5.669], [8.746, 0.332, 5.549], [5.352, 4.397, 9.084], [4.681, 6.16, 11.551], [8.416, 2.32, 7.323], [10.534, 0.602, 11.196], [4.29, 3.19, 9.172], [5.539, 1.998, 6.098], [4.389, 0.881, 5.828], [2.004, 5.951, 14.678], [0.782, 7.388, 10.251], [7.529, 1.393, 9.842], [3.386, 0.126, 6.869], [2.308, 2.574, 10.537], [0.554, 4.628, 9.91], [2.026, 5.938, 6.033], [9.081, 0.233, 11.828], [5.208, 9.374, 11.482], [6.846, 3.776, 8.921], [6.88, 1.986, 5.176], [7.811, 8.13, 5.411], [4.512, 8.522, 8.856], [0.859, 4.606, 8.328], [10.367, 2.169, 10.816], [0.938, 3.407, 10.974], [1.22, 8.806, 6.522], [5.974, 5.268, 14.156], [5.378, 5.505, 10.248], [9.922, 4.499, 5.785], [8.8, 5.603, 5.39], [1.813, 5.718, 7.634], [5.887, 7.891, 8.338], [2.351, 7.407, 10.716], [0.878, 4.128, 12.376], [6.735, 9.893, 11.611], [4.932, 5.23, 7.789], [3.539, 5.602, 5.567], [2.365, 8.588, 11.788], [1.886, 3.099, 14.646], [0.9, 5.006, 5.269], [3.371, 7.567, 9.443], [0.06, 8.57, 9.364], [8.885, 8.104, 9.544], [5.156, 5.236, 12.734], [4.967, 3.49, 5.874], [1.839, 7.519, 5.78], [4.73, 5.014, 15.213], [8.409, 1.913, 5.752], [7.998, 6.759, 7.626], [3.024, 1.074, 8.113], [6.948, 4.616, 22.073], [8.06, 2.866, 21.782], [5.569, -0.465, 19.486], [10.781, 9.864, 21.585], [1.353, 0.935, 19.96], [8.391, 1.117, 23.596], [2.987, 4.635, 16.891], [5.582, 1.113, 23.548], [10.78, 2.859, 21.581], [4.284, 9.863, 23.171], [3.229, 1.377, 16.563], [2.812, 9.862, 21.779], [8.062, 9.868, 21.783], [2.61, 8.076, 18.154], [1.696, 1.113, 22.062], [6.79, 4.592, 19.973], [1.698, 8.113, 22.064], [3.14, 8.114, 23.594], [3.139, 1.116, 23.588], [9.536, 2.863, 23.169], [1.698, 4.612, 22.063], [10.483, 2.765, 19.264], [9.356, 1.083, 19.503], [1.375, 9.89, 17.854], [6.949, 8.117, 22.071], [9.655, 4.63, 19.112], [10.633, 6.324, 19.466], [6.654, 2.554, 17.761], [5.532, 9.866, 21.588], [5.57, 6.193, 19.447], [3.585, 3.028, 15.568], [9.535, 9.866, 23.171], [8.393, 4.614, 23.599], [2.711, 0.918, 18.436], [10.834, 1.114, 23.541], [5.582, 4.615, 23.547], [2.81, 6.363, 21.781], [6.946, 1.116, 22.072], [2.468, 9.836, 14.288], [4.403, 4.31, 19.127], [4.285, 6.362, 23.173], [4.282, 2.863, 23.172], [10.45, 9.851, 19.387], [10.779, 6.362, 21.581], [5.582, 8.113, 23.544], [3.924, 9.635, 18.375], [3.139, 4.613, 23.593], [3.395, 7.628, 16.341], [6.803, 1.059, 19.956], [9.538, 6.364, 23.172], [8.392, 8.12, 23.598], [1.848, 2.827, 18.407], [5.759, 2.872, 19.487], [4.339, 1.348, 19.479], [5.531, 6.364, 21.588], [10.834, 4.612, 23.538], [5.531, 2.864, 21.589], [2.811, 2.865, 21.776], [10.834, 8.109, 23.54], [9.668, 2.384, 17.395], [1.407, 8.147, 19.912], [6.525, 8.175, 19.883], [6.659, 9.872, 17.761], [10.74, 6.917, 15.667], [1.645, 4.919, 19.889], [8.06, 6.367, 21.788], [8.078, 1.12, 17.561], [7.934, 8.169, 18.033], [3.769, 6.839, 19.078], [9.208, 9.835, 17.623], [7.736, 1.329, 15.503], [10.31, 8.351, 14.491], [9.327, 7.976, 19.485], [1.061, 6.741, 17.645], [4.174, 10.201, 12.413], [6.768, 2.235, 14.265], [1.3, 0.385, 12.203], [8.11, 4.62, 16.7], [10.819, 0.508, 15.32], [7.104, 1.805, 12.569], [6.595, 6.626, 17.822], [9.058, 7.118, 16.763], [2.737, 4.371, 18.614], [6.745, 6.647, 14.313], [3.349, 5.99, 15.804], [4.862, 9.857, 15.504], [5.052, 2.082, 14.641], [1.084, 4.552, 14.05], [10.071, 5.309, 14.672], [8.699, 7.305, 12.762]]}, "run_times": ["melt and quench of 2 cells with the learned potential PET-MAD, 64 runs (162 atoms): 1,942 to 4,843 s each on 4 vCPUs (AMD EPYC, Intel Xeon).", "r²SCAN relaxation, 128 runs (162 atoms): 213 to 3,487 s each on 16 vCPUs (AMD EPYC, Intel Xeon).", "HSE06 single point, 4 runs (162 atoms): 489 to 642 s each on 16 vCPUs (AMD EPYC)."]}